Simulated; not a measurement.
{"formula": "C12H10Eu2O16", "space_group": "P-1", "property": "magnetic ordering temperature, exchange couplings and magnons", "method": {"name": "r²SCAN+U (U = 5.4 eV on Eu) linear response, with a classical Monte Carlo", "program": "The DFT code and UppASD 6.0.2", "known_error": "Our tests had too few crystals with such spins to give its error."}, "notes": ["These values belong to the calculated collinear order, which may well not be the real one, and another order would have others.", "The spins are turned slightly, with all the electrons free to relax, and the energy is mapped on E = −Σ J e·e over pairs of unit vectors, so a positive J favours parallel spins.", "The response is on a k-mesh of 48 points, with 412 empty bands and a smearing of 0.05 eV.", "The Curie–Weiss temperature is much rougher than an ordering temperature, and can have the wrong sign where couplings compete.", "With the same couplings, quantum spins S would have mean-field and Curie–Weiss temperatures (S + 1)/S times as large as these classical ones.", "The model leaves out the spins' dipolar energy, which matters where they order at a few kelvin.", "With a U the couplings and magnons may still be too strong. Classical spins order too low, which can hide that in the temperature.", "The remaining notes are on the crystal's structure and ground state.", "r²SCAN puts Eu's filled 4f levels too high, which narrows the gap of a compound of divalent Eu or closes it, and its volume can be 5% too small. It also binds trivalent Eu too weakly, by about 0.6 eV for each Eu atom beyond its usual error, in our test against measurement.", "Beside the open 4f shell of trivalent Ce, Eu or Yb, the gap in r²SCAN+rVV10 usually opens at the 4f levels, and was 4 to 8 times too narrow in our tests on five oxides.", "r²SCAN+rVV10 can choose the wrong magnetic order, or give one to a crystal that really has none."], "caution": "Some of these results are doubtful; see the notes after them.", "values": {"curie_temperature_K": null}, "structure": {"cell": {"a": 5.974, "b": 8.687, "c": 8.996, "alpha": 110.21, "beta": 111.67, "gamma": 90.86}, "sites": [["Eu", "2i", 0.2034, 0.1428, 0.3124], ["H", "2i", 0.0185, 0.163, 0.6027], ["H", "2i", 0.1602, 0.7692, 0.5316], ["H", "2i", 0.2936, 0.8627, 0.9712], ["H", "2i", 0.2504, 0.5075, 0.1679], ["H", "2i", 0.3084, 0.7673, 0.7895], ["C", "2i", 0.1897, 0.2041, 0.9337], ["C", "2i", 0.3572, 0.3547, 0.9693], ["C", "2i", 0.363, 0.5045, 0.0962], ["C", "2i", 0.3838, 0.5324, 0.5081], ["C", "2i", 0.4965, 0.3495, 0.8724], ["C", "2i", 0.4817, 0.8105, 0.2545], ["O", "2i", 0.0158, 0.8229, 0.5069], ["O", "2i", 0.0494, 0.1223, 0.778], ["O", "2i", 0.1903, 0.1675, 0.0566], ["O", "2i", 0.2029, 0.819, 0.8456], ["O", "2i", 0.187, 0.4362, 0.4211], ["O", "2i", 0.4199, 0.9261, 0.1995], ["O", "2i", 0.417, 0.6822, 0.6099], ["O", "2i", 0.4883, 0.1826, 0.5981]], "relaxed_in": "r²SCAN+rVV10", "starting_structure": "a measured one from the Crystallography Open Database"}, "ground_state": {"method": "r²SCAN+rVV10", "program": "dft", "energy_above_hull_meV_per_atom": 90, "magnetic_order": "ferromagnetic", "kind_of_order_is_decided_in_this_method": false}, "notes_on_the_results": {"notes": ["None of the figures below is given as a value, since its Eu has the moment of the trivalent ion, whose real orbital moment cancels its spin, so that the real crystal may lack the model's spins on Eu.", "In this calculation it is an insulator. Its spins are Eu 6.00 μB, with what they induce around them.", "The chief couplings in meV, each with the first atom's number of such neighbours: Eu–Eu +0.01 (1 at 4.87 Å), −0.02 (1 at 5.23 Å), −0.03 (1 at 6.21 Å).", "All of one atom's couplings add up to: Eu −0.04 meV. The model fades them out between 7 and 14 Å, and each sum is of the faded ones, though the chief couplings are given whole.", "Cooled in UppASD, the model ends in another collinear order, 0.05 meV per spin below this order. In that state the Eu–Eu pairs at 5.23 Å that are parallel in this order have a mean cosine of −1.00, and the Eu–Eu pairs at 6.21 Å that are parallel in this order have a mean cosine of −1.00.", "In a classical Monte Carlo (UppASD) the cooled state orders at 0.09 K, against 0.22 K in mean field. That state isn't the collinear order that was calculated. Couplings from small turns may not hold so far from the calculated order, so they suggest only that turning some spins would lower it. The Curie–Weiss temperature is −0.16 K.", "In our tests this response put near neighbours' couplings up to about 4 meV too far in favour of the order that it started from. With couplings as weak as these, that can decide whether the order is stable, and raise its temperature and its magnons' energies and speeds.", "The remaining notes are on the crystal's structure and ground state.", "Its Eu has a moment of about 6 μB, which marks it as trivalent, or nearly so. The real trivalent ion has no moment in its ground state, since its orbital moment, which is left out here, cancels its spin. r²SCAN+rVV10 also puts its one empty majority-spin 4f level at or just above the Fermi level, which closes any real gap or makes it far too narrow.", "The magnetic order is undecided, since the lowest states are too close to rank with confidence.", "The gap depends on the order: in r²SCAN+rVV10 and on the same k-points, another state, with opposed spins and no net moment, has a gap that is 0.06 eV wider."]}, "run_times": {"this_property": ["r²SCAN+U single point (40 atoms, 45 k-points, spin-polarised, light settings): 18 s on 16 vCPUs (AMD EPYC).", "r²SCAN+U single point with exchange couplings (40 atoms, 48 k-points, spin-polarised): 9.9 min on 32 vCPUs (AMD EPYC).", "UppASD, classical Heisenberg Monte Carlo temperature scan with the model's ground state (2 spins and 54 couplings per cell, supercells of some thousands of spins): 29 s on 16 vCPUs (AMD EPYC).", "Together these used 5.5 vCPU-hours."]}}